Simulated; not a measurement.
{"formula": "RaLa2Fe2O7", "space_group": "I4/mmm", "property": "band gap", "method": {"name": "HSE06, without phonons or spin–orbit coupling, but for the values that name the coupling", "program": "dft", "known_error": "In our tests on 44 magnetic insulators of 3d metals, HSE06 missed the measured gap, mostly an edge of absorption, by 0.7 eV on average, and was usually too wide."}, "notes": ["Whether the gap is direct is judged in the zone of the magnetic cell, which is twice as large as the crystal's primitive cell and folds its bands.", "Excitations within a partly filled d shell can absorb light far below this gap.", "That is with the moments along c, and is only an estimate, since a magnet's band edges may be other states in the two methods.", "The remaining notes are on the crystal's structure and ground state.", "Nearly all the compounds of Ra from which the hull is built are copies of like elements' compounds, so a missing competing phase is likelier than usual.", "r²SCAN+U can choose the wrong magnetic order, or give one to a crystal that really has none."], "structure": {"cell": {"a": 3.977, "c": 20.769}, "sites": [["Ra", "2a", 0, 0, 0], ["La", "4e", 0, 0, 0.1825], ["Fe", "4e", 0, 0, 0.4026], ["O", "2b", 0, 0, 0.5], ["O", "4e", 0, 0, 0.2945], ["O", "8g", 0, 0.5, 0.1073]], "relaxed_in": "r²SCAN+U (U = 2.5 eV on Fe)", "starting_structure": "a guess, made by putting other elements into another crystal's structure, with its cell estimated from like compounds, by learned potentials and a fit to DFT's volumes"}, "values": {"band_gap_eV": 3.72, "gap_type": "indirect", "least_direct_gap_eV": 3.79, "band_gap_with_spin_orbit_eV": 3.71, "sizes_of_the_largest_moments_within_atomic_spheres_μB": {"Fe": 3.95}}, "ground_state": {"method": "r²SCAN+U", "program": "dft", "energy_above_hull_meV_per_atom": 0, "band_gap_eV": 2.76, "band_gap_with_spin_orbit_eV": 2.74, "magnetic_order": "antiferromagnetic"}, "notes_on_the_results": {"notes": ["The gap with spin–orbit coupling is HSE06's, less the 0.01 eV that the coupling takes from the gap in r²SCAN+U on this structure."]}, "run_times": {"this_property": ["HSE06 single point with band energies (24 atoms, 15 k-points, bands at 10 k-points, spin-polarised): 70 s on 32 vCPUs (Intel Xeon)."]}}